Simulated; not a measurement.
{"formula": "Fe5Ni6Ge", "space_group": "Immm", "property": "relaxed structure and formation energy", "method": {"name": "r²SCAN", "program": "dft", "known_error": "On magnetic metals in our tests, it missed measured formation enthalpies by 0.08 eV per atom and volumes by 2% on average. Its competing phases and elements may have used any of our builds. Put on one zero, their energies agreed within 0.13 meV per atom in nine of ten, but about one magnetic run in fifty ended in another state."}, "notes": ["A learned potential took the relaxation's first steps, and DFT finished it. No distortion of lower symmetry was looked for, except any that an order of spins or orbitals brings, so the crystal may be unstable against one.", "The hull is built from a list of measured and predicted phases of these elements, in the same method. Most of those were relaxed by a learned potential and then loosely by DFT, which in a few left the potential's cell as it was.", "In our tests the cohesive energies of 22 transition metals missed by 0.4 eV per atom on average, and a compound carries its elements' errors in proportion.", "The states at the Fermi level are averaged over about 0.1 eV.", "A label such as Fe1 counts that element's sites, in the structure's order.", "The formation energy is relative to ferromagnetic bcc Fe, ferromagnetic fcc Ni and diamond Ge.", "Our list of phases has no other structure of this formula, so none was compared.", "r²SCAN puts the magnetic metals Cr, Fe and Co too low in energy beside many of their compounds, so one that has been made can seem unstable, most of all where that element is among its competing phases. In our tests, the formation energies of CoSb, Co₂P, Zr₂Co, HfCo₂, FeGe, FeSi and Cr₃Si lay about 0.1 to 0.2 eV per atom above measured ones, but those of Pt's alloys with Cr or Fe (CrPt₃, FePt, FePt₃ and Fe₃Pt) lay about as far below.", "r²SCAN can give a metal moments that are too large, or that the real one lacks, and can choose the wrong order."], "values": {"formation_energy_eV_per_atom": -0.117, "energy_above_hull_meV_per_atom": 21, "cohesive_energy_eV_per_atom": 4.71, "band_gap_eV": 0.0, "states_at_fermi_level_per_eV_per_atom": 0.52, "unenhanced_sommerfeld_coefficient_mJ_per_K2_per_mol_of_atoms": 1.23, "density_g_per_cm3": 8.59, "volume_Å3_per_atom": 11.34, "magnetic_order": "ferromagnetic", "kind_of_order_is_decided_in_this_method": true, "net_moment_μB_per_formula_unit": 18.04, "dimensions_of_bonding": 3, "is_polar": false, "nearest_neighbours_Å": {"Fe–Ni": 2.44, "Ni–Ge": 2.47, "Fe–Fe": 2.5}, "neighbours": {"Fe1": "4 Fe at 2.50 Å and 8 Ni (4 at 2.53 and 4 at 2.55 Å) [cuboctahedron]", "Fe2": "8 Ni (2 at 2.44, 4 at 2.50 and 2 at 2.56 Å), 2 Fe at 2.51 Å and 2 Ge at 2.63 Å [cuboctahedron]", "Fe3": "4 Fe (2 at 2.50 and 2 at 2.51 Å) and 8 Ni (2 at 2.51 and 6 at 2.53 Å) [cuboctahedron]", "Ni1": "2 Ge at 2.47 Å, 6 Fe (2 at 2.51, 2 at 2.55 and 2 at 2.56 Å) and 4 Ni at 2.55 Å [cuboctahedron]", "Ni2": "7 Fe (1 at 2.44, 2 at 2.50 and 4 at 2.53 Å), 1 Ge at 2.50 Å and 4 Ni (2 at 2.53 and 2 at 2.55 Å) [cuboctahedron]", "Ge": "8 Ni (4 at 2.47 and 4 at 2.50 Å) and 4 Fe at 2.63 Å [cuboctahedron]"}, "shortest_distances_of_other_pairs_Å": {"Ge–Ge": 3.6}, "lowest_mixture_of_other_formulas": [{"formula": "FeNi", "space_group": "P4/mmm", "share_of_atoms": 0.452, "formation_energy_eV_per_atom": -0.105, "structure_is_from": "the Materials Project"}, {"formula": "Ni3Ge", "space_group": "Pm-3m", "share_of_atoms": 0.333, "formation_energy_eV_per_atom": -0.244, "structure_is_from": "the Materials Project"}, {"formula": "Fe8Ni", "space_group": "I4/mmm", "share_of_atoms": 0.214, "formation_energy_eV_per_atom": -0.044, "structure_is_from": "Alexandria"}], "energy_above_that_mixture_meV_per_atom": 21}, "structure": {"cell": {"a": 3.596, "b": 7.012, "c": 10.794}, "sites": [["Fe", "2a", 0, 0, 0], ["Fe", "4i", 0, 0, 0.3227], ["Fe", "4j", 0.5, 0, 0.1608], ["Ni", "4h", 0, 0.2424, 0.5], ["Ni", "8l", 0, 0.2536, 0.1674], ["Ge", "2d", 0.5, 0, 0.5]], "relaxed_in": "r²SCAN", "before_relaxation": {"source": "a calculated one from the Alexandria database", "space_group": "Immm", "cell": {"a": 3.58, "b": 7.171, "c": 10.711}, "sites": [["Fe", "2a", 0, 0, 0], ["Fe", "4i", 0, 0, 0.3265], ["Fe", "4j", 0.5, 0, 0.1657], ["Ni", "4h", 0, 0.2506, 0.5], ["Ni", "8l", 0, 0.25, 0.1679], ["Ge", "2d", 0.5, 0, 0.5]]}}, "notes_on_the_results": {"notes": ["The relaxed crystal is itself among the listed phases, one from Alexandria."]}, "run_times": {"relaxation_and_ground_state": ["The learned potential PET-OMat, first guess at the structure, which DFT may not use (12 atoms): 7 s on 4 vCPUs (Intel Xeon).", "r²SCAN single point, 12 runs: from 11 s (12 atoms, 80 k-points, spin-polarised) to 2.1 min (24 atoms, 392 k-points, spin-polarised) on 4 vCPUs (Intel Xeon), summing to 8.2 min.", "r²SCAN single point, 19 runs (spin-polarised): from 8 s (24 atoms, 144 k-points, light settings) to 85 s (24 atoms, 192 k-points, light settings) on 16 vCPUs, summing to 8.9 min.", "r²SCAN relaxation (12 atoms, 288 k-points, spin-polarised, 7 steps): 5 s on one H100 GPU.", "r²SCAN relaxation, 2 runs (24 atoms, spin-polarised): 32 s (150 k-points, 5 steps) and 88 s (144 k-points, 6 steps) on 16 vCPUs (Intel Xeon).", "r²SCAN single point with band energies (12 atoms, 675 k-points, bands at 263 k-points, spin-polarised): 2.8 min on 4 vCPUs (Intel Xeon 6975P-C).", "Together these used 3.7 vCPU-hours and 5 s of an H100."]}}